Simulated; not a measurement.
{"formula": "ZrPtZn", "space_group": "Cmcm", "property": "plasma frequency and Fermi velocity", "method": {"name": "r²SCAN", "program": "The DFT code and BoltzTraP2 26.3.1", "known_error": "In our tests on 28 metals, its plasma frequencies missed the measured ones by 13% in the median and were mostly too high, most of all in the magnets Fe and FeSn, at 1.7 and 2.6 times the measured."}, "notes": ["BoltzTraP2 interpolated the bands from 855 irreducible k-points. The sums over the Fermi surface are at 300 K, without spin–orbit coupling. The plasma frequency is Drude's, unscreened. All electrons are taken to have one mean free path λ, which isn't calculated. Correlations that make electrons heavier are left out."], "structure": {"cell": {"a": 4.325, "b": 9.116, "c": 5.29}, "sites": [["Zr", "4c", 0, 0.2972, 0.25], ["Pt", "4c", 0, 0.6083, 0.25], ["Zn", "4a", 0, 0, 0]], "relaxed_in": "r²SCAN", "starting_structure": "a calculated one, made by putting other elements into a structure from the Materials Project or the Crystallography Open Database and relaxing it with the learned potential PET-OMat"}, "values": {"plasma_frequency_eV": 4.26, "rms_fermi_velocity_1e5_m_per_s": 4.65, "resistivity_times_mean_free_path_1e-16_ohm_m2": 13.9, "lowest_plasma_frequency_eV": 4.11, "highest_plasma_frequency_eV": 4.47, "resistivity_times_mean_free_path_along_best_axis_1e-16_ohm_m2": 13.3, "resistivity_times_mean_free_path_along_worst_axis_1e-16_ohm_m2": 15.2}, "ground_state": {"method": "r²SCAN", "program": "dft", "energy_above_hull_meV_per_atom": 0, "magnetic_order": "none"}, "notes_on_the_results": {"notes": ["The plasma frequency is 4.47 eV along a, 4.21 along c and 4.11 along b, with a root mean square of 4.26. On their own k-mesh, these sums have 0.56 states per eV and atom at the Fermi level.", "The resistivity times λ is 13.3 × 10⁻¹⁶ Ω m² along a, 13.4 along b and 15.2 along c, with a harmonic mean of 13.9."]}, "run_times": {"this_property": ["r²SCAN single point with band energies (6 atoms, 480 k-points, bands at 136 k-points): 15 s on 4 vCPUs (AMD EPYC).", "r²SCAN single point with band energies, 4 runs (6 atoms, 480 k-points): from 7 s (bands at 320 k-points) to 10 s (bands at 855 k-points) on 16 vCPUs (AMD EPYC), summing to 35 s.", "BoltzTraP2, band interpolation and Boltzmann transport, 3 runs (6 atoms, 4 bands): from 8 s (136 irreducible k-points) to 13 s (855 irreducible k-points) on 4 vCPUs (AMD EPYC), summing to 30 s.", "Together these used 12 vCPU-minutes."]}}